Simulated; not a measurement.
{"formula": "Cs2TlSb", "space_group": "Imm2", "property": "spin–orbit splittings at the band edges", "method": {"name": "r²SCAN with spin–orbit coupling", "program": "dft", "known_error": "In our tests on 11 semiconductors with no atom heavier than tellurium, r²SCAN's split-off energies were typically 5% under the measured ones (in Carrier and Wei, arXiv:cond-mat/0403409), while its gaps are usually too narrow, and its spin splittings have had only one test against measurement (Sakano et al., arXiv:1205.3005)."}, "notes": ["The bands, and so the gap, were made self-consistent with spin–orbit coupling, with no atom moved.", "Coordinates of k are in the reciprocal axes of the conventional cell.", "The remaining notes are on the crystal's structure and ground state.", "The ground state's two gaps alone don't show whether spin–orbit coupling has inverted the bands."], "caution": "Some of these results are doubtful; see the notes after them.", "values": {"r²SCAN_gap_without_the_coupling_eV": 0.22, "r²SCAN_gap_with_the_coupling_eV": 0.12, "valence_top_at": "near k = (0.07, 0, 0.98)", "conduction_bottom_at": "near k = (0.4, 0.09, 0)", "valence_spin_splitting_meV": 210, "valence_spin_splitting_coefficient_α_eV_Å": 1.9, "conduction_spin_splitting_meV": 53}, "structure": {"cell": {"a": 4.616, "b": 6.274, "c": 12.111}, "sites": [["Cs", "2a", 0, 0, 0], ["Cs", "2b", 0, 0.5, 0.1875], ["Tl", "2a", 0, 0, 0.4162], ["Sb", "2b", 0, 0.5, 0.7606]], "relaxed_in": "r²SCAN+rVV10", "starting_structure": "a guess, made by putting other elements into another crystal's structure, and relaxing or resizing it with learned potentials"}, "ground_state": {"method": "r²SCAN+rVV10", "program": "dft", "energy_above_hull_meV_per_atom": 0, "magnetic_order": "none"}, "notes_on_the_results": {"notes": ["In so narrow a gap the coupling may have inverted the bands, which this calculation doesn't check.", "r²SCAN's gap with the coupling, 0.12 eV, is well under HSE06's with spin–orbit coupling, 0.30, which can make the spin splittings many times too large.", "Without the coupling, neither edge is a threefold level that lies clear of the other bands, so no split-off energy is given.", "Spins at the valence edge: the band's two branches lie 205 meV apart. The edge lies 0.095 Å⁻¹ from the zone-boundary point k = (0, 0, 1), where time reversal makes them meet, and 85 meV higher than the band there. Near that point they part by 2αk, with a linear coefficient α of 1.88 eV Å along [1 0 0] and next to nothing across it. The spins keep mostly to one axis, along [0 1 0]. Their component along it makes up 100% of their squared length, with each direction of k weighted by its splitting squared. Rashba's pattern makes up 48% of the spins' squared length, with the same weights.", "Spins at the conduction edge: the band's two branches lie 53 meV apart. The edge is a valley away from the k-points at which time reversal makes them meet, so it has no linear coefficient. Of such points the band comes nearest to the edge at the zone-boundary point k = (0.5, 0, 0.5), 113 meV higher, near which its branches part by 2αk, with α of 0.11 eV Å across [1 0 1] and next to nothing along it.", "The remaining notes are on the crystal's structure and ground state.", "Learned potentials relaxed some other structures of this formula and put them higher, and DFT didn't calculate them, so one may still be lower.", "In r²SCAN+rVV10, a gap as narrow as this crystal's is often half the real one, or less."]}, "run_times": {"this_property": ["r²SCAN single point, 2 runs (4 atoms): 9 s (48 k-points) and 17 s (240 k-points) on 4 vCPUs (Intel Xeon).", "r²SCAN single point with band energies, 3 runs (4 atoms, 128 k-points): from 12 s (bands at 21 k-points) to 24 s (bands at 138 k-points) on 4 vCPUs (Intel Xeon), summing to 48 s.", "r²SCAN+SOC single point with band energies (4 atoms, 96 k-points, with a search for the band edges over many further k-points): 47 s on 16 vCPUs (Intel Xeon).", "Together these used 17 vCPU-minutes."]}}